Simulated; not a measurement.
{"formula": "Pd5Te", "space_group": "C2/m", "property": "orbital make-up of the electronic states", "method": {"name": "r²SCAN, with Löwdin's projections of the states", "program": "our DFT code", "known_error": "In our tests on 61 crystals, our DFT code and VASP agreed within 0.05 eV on a centre and 1 point on a share nine times in ten, but another choice of orbitals often changes a share by 10 to 60% of itself, and typically moves a centre by 0.1 eV, or by 0.3 for an early metal's d and 0.7 for a metal's p."}, "notes": ["Our DFT code projects the states on free atoms' orbitals, made orthogonal by Löwdin's method, and our own script averages over energy, so counts and shares are approximate.", "A shell's centre is the mean energy of the middle 80% of its filled states, over all its element's atoms, and its marks are the means around their 10% and 90% points. Its count includes its share of the bonds, so a formally empty shell has one too.", "Energies are from the Fermi level, and states are counted down to −12 eV, or −17 for Te 5s and Te 5p. A shell may have gaps between its marks, so its centre is a mean and needn't be a level. Weight in a distant band can pull a mark far out, and the centre too.", "Densities of states are of both spins, and are converged to about 5%, except beside narrow peaks and in dips. Those at the Fermi level are averaged over about 0.1 eV, so beside a steep edge they take in its tail.", "The rest of the states lies in shells that aren't named, such as most elements' outer s, or in no orbital, as between the atoms. Most metals' empty p shells aren't projected on, so their neighbours' counts and shares take in part of that weight.", "These states are calculated without spin–orbit coupling, which would split Te 5p."], "caution": "The crystal's structure or ground state is in some doubt; see the notes after the results.", "structure": {"cell": {"a": 9.335, "b": 4.458, "c": 5.48, "beta": 121.8}, "sites": [["Pd", "2a", 0, 0, 0], ["Pd", "4i", 0.3185, 0, 0.6792], ["Pd", "4i", 0.3488, 0, 0.1968], ["Te", "2c", 0, 0, 0.5]], "relaxed_in": "r²SCAN", "starting_structure": "a calculated one from the Alexandria database"}, "values": {"filled_shells": {"Pd 4d": {"electrons_per_atom": 9.3, "centre_eV": -2.58, "lower_mark_eV": -4.5, "upper_mark_eV": -0.9}, "Te 5s": {"electrons_per_atom": 1.7, "centre_eV": -12.76, "lower_mark_eV": -13.5, "upper_mark_eV": -4.5}, "Te 5p": {"electrons_per_atom": 3.8, "centre_eV": -5.54, "lower_mark_eV": -6.8, "upper_mark_eV": -1.5}}, "states_at_the_fermi_level_per_eV_per_atom": 0.67, "mean_states_per_eV_per_atom_in_ranges_from_the_fermi_level": {"−1.5 to 0 eV": 1.55, "−0.3 to 0 eV": 0.68, "0 to 0.3 eV": 0.51, "0 to 1.5 eV": 0.38}, "shares_at_the_fermi_level_percent": {"Pd 4d": 74, "Te 5p": 13, "Te 5s": 2, "the rest": 11}, "states_at_the_fermi_level_per_eV_per_atom_of_its_element": {"Pd 4d": 0.59, "Te 5s": 0.082, "Te 5p": 0.53}}, "ground_state": {"method": "r²SCAN", "program": "our DFT code", "energy_above_hull_meV_per_atom": 21, "magnetic_order": "none"}, "notes_on_the_results": {"notes": ["Within 1.5 eV of the Fermi level the density of states, per eV and atom and averaged over about 0.1 eV, is highest (2.59) at −1.15 eV. Within 1.5 eV of the Fermi level it is lowest (0.25) at the upper end of that range.", "The remaining notes are on the crystal's structure and ground state.", "The crystal lies 21 meV per atom above another structure of this formula, one built by analogy with a form of Pd₅As, in space group C2/m too but with its atoms arranged differently."]}, "run_times": {"this_property": ["Our DFT code, r²SCAN single point with density of states (6 atoms, 10×10×10 k-mesh, 19×19×19 k-mesh for the density of states): 40 s on 16 vCPUs (AMD EPYC)."]}}